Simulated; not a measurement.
{"material": "Hf₂Pd on 4H-SiC(0001)", "family": "contacts to silicon carbide", "design": {"semiconductor": "4H-SiC", "face": "(0001)", "contact": "Hf2Pd"}, "name": "Hf₂Pd on 4H-SiC(0001)", "semiconductor": "4H-SiC", "semiconductor_face": "(0001)", "contact": "Hf2Pd", "contact_structure": "relaxed from COD 1522586", "contact_space_group": "I4/mmm", "spin": "none, so any magnetic order is left out", "terminating_element": null, "segregated_element": null, "method": "Periodic cells of alternating semiconductor and contact, each with two interfaces and its own orientation of the contact, which takes the strain. The learned potential PET-MAD chose each cell's endings and arrangement. Our DFT code then relaxed all but the semiconductor's middle in r²SCAN (PAW, 480 eV). A barrier joins r²SCAN's Fermi level to the bulk's HSE06 band edges through the electrostatic potential in that middle, with spin–orbit coupling in the valence edge. It is the named face's, and the interface energy is the mean of that face's and the opposite one's. The interface energy is against the bulk semiconductor and the strained contact, whose strain energy is the learned potential's, at the chemical potentials given, and against the pure element for any added atoms. A relaxation has settled once its forces are under 0.12 eV/Å and the next step promises under 0.03 eV, or once they are under 0.35 eV/Å and two steps have gained under 0.03 eV.", "check_against_measurements": {"summary": "This method failed its comparison with measurements on such contacts. Against 8 published barriers of cleanly laid or reacted contacts on bare 6H-SiC, it was 0.39 eV off (root mean square), and 0.18 eV too high on average. Seven more, on oxygen-covered 3C-SiC, were 0.71 eV too low. Over all 15, the difference between two contacts was 0.51 eV off, which is worse than the 0.41 eV of predicting none, and had the right sign in only 12 of 23 pairs that differ by 0.2 eV or more. Most compounds, and interface energies, are unchecked. The calculated gaps are 0.11 to 0.14 eV under the measured ones in Hara's thesis (Kyoto University). So these values are this method's, and aren't known to be a real contact's.", "properties": {}}, "notes": ["with one cell, the barrier is that of the arrangement found, and another search could give a different one", "on this polar face the barrier is rough, as the potential's slope in the semiconductor's middle is followed in a straight line to the face", "every interface is clean and at 0 K; the search lets the outer 3 to 4 Å of each crystal mix, which for a reactive metal can take up most or all of the contact, as that may be only 11 Å thick", "the search is short and can miss the lowest arrangement, and the barriers have no image lowering or band bending", "the k-mesh is shifted to leave out the zone's centre, so states at a band's very edge aren't sampled; a negative barrier means that the Fermi level lies in the band, and its size is rough", "VASP supplied the band edges' small steps from the k-mesh to the true extrema, and the spin–orbit shift", "the search could add or remove outer atoms, so the element that meets the contact needn't be the one that usually ends this face"], "electron_barrier_eV": 0.89, "hole_barrier_eV": 2.25, "hse06_band_gap_eV": 3.14, "interface_energy_J_per_m2": 1.26, "values_are": "means over the cells", "cells_without_a_result": 0, "barrier_standard_error_eV": 0.27, "barrier_standard_error_is": "from the 0.27 eV by which such a contact's cells usually scatter", "chemical_potentials_against_the_elements_eV": {"Si": -0.36, "C": -0.36, "Hf": -0.39, "Pd": -0.78}, "cells": [{"contact_face": "(101)", "contact_strains_percent": [-5.7, -5.9], "area_angstrom2": 65.5, "formula": "C72Hf32Pd12Si72", "electron_barrier_eV": 0.89, "hole_barrier_eV": 2.25, "interface_energy_J_per_m2": 1.26, "rough_electron_barrier_at_the_opposite_face_eV": 0.58, "k_mesh": [4, 4, 1], "largest_force_eV_per_angstrom": 0.083, "relaxation_settled": true, "thickest_mixed_layer_angstrom": 0.0, "contact_atoms": 44, "contact_atoms_over_3.6_angstrom_from_the_semiconductors": 28, "structure_from_the_learned_potential": {"lattice_angstrom": [[6.152, 0.0, 0.0], [0.0, 10.655, 0.0], [-0.073, -3.678, 35.138]], "species": ["Pd", "Pd", "Pd", "Pd", "Hf", "Hf", "Hf", "Hf", "Hf", "Hf", "Hf", "Hf", "C", "C", "C", "C", "C", "C", "C", "C", "Si", "Si", "Si", "Si", "Si", "Si", "Si", "Si", "C", "C", "C", "C", "C", "C", "C", "C", "Si", "Si", "Si", "Si", "Si", "Si", "Si", "Si", "C", "C", "C", "C", "C", "C", "C", "C", "Si", "Si", "Si", "Si", "Si", "Si", "Si", "Si", "C", "C", "C", "C", "C", "C", "C", "C", "Si", "Si", "Si", "Si", "Si", "Si", "Si", "Si", "C", "C", "C", "C", "C", "C", "C", "C", "Si", "Si", "Si", "Si", "Si", "Si", "Si", "Si", "C", "C", "C", "C", "C", "C", "C", "C", "Si", "Si", "Si", "Si", "Si", "Si", "Si", "Si", "C", "C", "C", "C", "C", "C", "C", "C", "Si", "Si", "Si", "Si", "Si", "Si", "Si", "Si", "C", "C", "C", "C", "C", "C", "C", "C", "Si", "Si", "Si", "Si", "Si", "Si", "Si", "Si", "C", "C", "C", "C", "C", "C", "C", "C", "Si", "Si", "Si", "Si", "Si", "Si", "Si", "Si", "Hf", "Hf", "Hf", "Hf", "Hf", "Hf", "Hf", "Hf", "Pd", "Pd", "Pd", "Pd", "Hf", "Hf", "Hf", "Hf", "Hf", "Hf", "Hf", "Hf", "Pd", "Pd", "Pd", "Pd", "Hf", "Hf", "Hf", "Hf", "Hf", "Hf", "Hf", "Hf"], "cartesian_positions_angstrom": [[0.818, 2.119, -14.28], [3.894, 2.119, -14.28], [5.464, 7.431, -14.265], [2.388, 7.431, -14.265], [6.017, 3.575, -12.236], [2.941, 3.575, -12.236], [0.136, 8.9, -12.201], [3.211, 8.9, -12.201], [1.514, 6.178, -12.054], [4.589, 6.178, -12.054], [4.635, 0.842, -12.059], [1.56, 0.842, -12.059], [4.599, 2.669, -10.414], [1.523, 2.669, -10.414], [1.551, 7.996, -10.4], [4.627, 7.995, -10.4], [3.056, 5.316, -10.389], [6.132, 5.316, -10.389], [3.094, 10.644, -10.382], [0.018, 10.644, -10.382], [-0.002, 1.788, -9.757], [3.074, 1.788, -9.757], [4.594, 4.424, -9.75], [1.518, 4.424, -9.75], [3.075, 7.112, -9.75], [-0.001, 7.112, -9.75], [4.631, 9.754, -9.742], [1.556, 9.755, -9.742], [-0.004, 1.775, -7.878], [3.073, 1.776, -7.878], [4.609, 4.436, -7.873], [3.079, 7.102, -7.874], [0.003, 7.101, -7.874], [1.533, 4.437, -7.873], [4.618, 9.763, -7.868], [1.542, 9.763, -7.868], [1.54, 6.212, -7.235], [4.612, 0.886, -7.237], [1.537, 0.886, -7.237], [4.615, 6.212, -7.235], [3.072, 3.551, -7.232], [6.148, 3.55, -7.232], [3.08, 8.877, -7.228], [0.004, 8.876, -7.228], [3.077, 8.878, -5.351], [0.001, 8.878, -5.35], [4.613, 0.889, -5.356], [3.075, 3.55, -5.353], [1.537, 0.888, -5.357], [-0.001, 3.55, -5.353], [4.615, 6.215, -5.355], [1.539, 6.214, -5.355], [4.614, 9.767, -4.72], [1.539, 9.767, -4.72], [-0.0, 1.775, -4.72], [4.613, 4.439, -4.72], [3.075, 1.774, -4.72], [1.538, 4.438, -4.72], [0.001, 7.102, -4.72], [3.076, 7.101, -4.72], [4.614, 9.767, -2.836], [1.538, 9.767, -2.836], [0.0, 1.776, -2.836], [4.614, 4.44, -2.836], [3.076, 1.776, -2.836], [1.538, 4.44, -2.836], [0.0, 7.103, -2.836], [3.076, 7.103, -2.836], [0.0, 0.0, -2.205], [3.076, 0.0, -2.205], [1.538, 2.664, -2.205], [0.0, 5.327, -2.205], [4.614, 2.664, -2.205], [3.076, 5.327, -2.205], [1.538, 7.991, -2.205], [4.614, 7.991, -2.205], [0.0, 0.0, -0.312], [3.076, 0.0, -0.312], [1.538, 2.664, -0.312], [0.0, 5.327, -0.312], [4.614, 2.664, -0.312], [3.076, 5.327, -0.312], [1.538, 7.991, -0.312], [4.614, 7.991, -0.312], [4.614, 9.767, 0.312], [1.538, 9.767, 0.312], [0.0, 1.776, 0.312], [4.614, 4.44, 0.312], [3.076, 1.776, 0.312], [1.538, 4.44, 0.312], [0.0, 7.103, 0.312], [3.076, 7.103, 0.312], [4.614, 9.767, 2.199], [1.538, 9.767, 2.199], [0.0, 1.776, 2.199], [4.614, 4.44, 2.199], [3.076, 1.776, 2.199], [1.538, 4.44, 2.199], [0.0, 7.103, 2.199], [3.076, 7.103, 2.199], [3.076, 8.879, 2.83], [0.0, 8.879, 2.83], [4.614, 0.888, 2.83], [3.076, 3.552, 2.83], [1.538, 0.888, 2.83], [0.0, 3.552, 2.83], [4.614, 6.215, 2.83], [1.538, 6.215, 2.83], [3.078, 8.88, 4.731], [0.002, 8.88, 4.731], [4.613, 0.889, 4.733], [3.074, 3.553, 4.731], [1.537, 0.889, 4.733], [-0.002, 3.553, 4.731], [4.616, 6.218, 4.733], [1.54, 6.217, 4.733], [4.617, 9.767, 5.345], [1.54, 9.767, 5.345], [-0.002, 1.778, 5.347], [4.611, 4.44, 5.344], [3.074, 1.778, 5.347], [1.536, 4.44, 5.345], [0.002, 7.106, 5.348], [3.078, 7.106, 5.347], [1.545, 9.767, 7.245], [4.61, 4.439, 7.244], [4.621, 9.768, 7.246], [1.535, 4.439, 7.245], [3.08, 7.105, 7.25], [-0.0, 1.778, 7.25], [3.076, 1.778, 7.249], [0.004, 7.106, 7.251], [0.009, 10.655, 7.86], [6.146, 5.327, 7.86], [3.084, 10.655, 7.86], [3.071, 5.327, 7.861], [1.536, 2.666, 7.872], [1.543, 7.994, 7.872], [4.618, 7.994, 7.872], [4.612, 2.666, 7.872], [0.018, 10.653, 9.764], [3.094, 10.653, 9.765], [6.128, 5.325, 9.765], [3.053, 5.325, 9.765], [1.526, 2.666, 9.784], [4.602, 2.666, 9.784], [1.546, 7.994, 9.785], [4.622, 7.994, 9.785], [6.142, 1.764, 10.369], [3.066, 1.764, 10.369], [3.084, 7.092, 10.369], [0.008, 7.091, 10.369], [1.511, 4.451, 10.377], [4.587, 4.451, 10.377], [1.562, 9.78, 10.379], [4.638, 9.78, 10.379], [1.568, 8.025, 12.457], [1.515, 2.699, 12.458], [4.644, 8.025, 12.457], [4.591, 2.699, 12.458], [6.057, 5.294, 12.572], [2.981, 5.294, 12.572], [3.178, 10.621, 12.577], [0.102, 10.621, 12.577], [0.72, 6.744, 14.672], [3.796, 6.744, 14.672], [2.346, 1.418, 14.67], [5.421, 1.418, 14.67], [2.312, 9.017, 15.396], [3.824, 3.692, 15.395], [5.388, 9.017, 15.396], [0.748, 3.692, 15.395], [2.289, 5.916, 16.731], [3.851, 0.593, 16.726], [5.365, 5.916, 16.731], [0.775, 0.593, 16.726], [2.29, 2.586, 17.809], [3.843, 7.907, 17.816], [5.366, 2.586, 17.809], [0.768, 7.907, 17.816], [2.306, 9.92, 18.814], [3.83, 4.592, 18.826], [5.381, 9.92, 18.814], [0.754, 4.592, 18.826], [2.292, 6.808, 20.201], [3.847, 1.472, 20.19], [5.368, 6.808, 20.201], [0.771, 1.472, 20.19]]}, "structure_relaxed_in_r2scan": {"lattice_angstrom": [[6.152, 0.0, 0.0], [0.0, 10.655, 0.0], [-0.048, -3.813, 35.201]], "species": ["Pd", "Pd", "Pd", "Pd", "Hf", "Hf", "Hf", "Hf", "Hf", "Hf", "Hf", "Hf", "C", "C", "C", "C", "C", "C", "C", "C", "Si", "Si", "Si", "Si", "Si", "Si", "Si", "Si", "C", "C", "C", "C", "C", "C", "C", "C", "Si", "Si", "Si", "Si", "Si", "Si", "Si", "Si", "C", "C", "C", "C", "C", "C", "C", "C", "Si", "Si", "Si", "Si", "Si", "Si", "Si", "Si", "C", "C", "C", "C", "C", "C", "C", "C", "Si", "Si", "Si", "Si", "Si", "Si", "Si", "Si", "C", "C", "C", "C", "C", "C", "C", "C", "Si", "Si", "Si", "Si", "Si", "Si", "Si", "Si", "C", "C", "C", "C", "C", "C", "C", "C", "Si", "Si", "Si", "Si", "Si", "Si", "Si", "Si", "C", "C", "C", "C", "C", "C", "C", "C", "Si", "Si", "Si", "Si", "Si", "Si", "Si", "Si", "C", "C", "C", "C", "C", "C", "C", "C", "Si", "Si", "Si", "Si", "Si", "Si", "Si", "Si", "C", "C", "C", "C", "C", "C", "C", "C", "Si", "Si", "Si", "Si", "Si", "Si", "Si", "Si", "Hf", "Hf", "Hf", "Hf", "Hf", "Hf", "Hf", "Hf", "Pd", "Pd", "Pd", "Pd", "Hf", "Hf", "Hf", "Hf", "Hf", "Hf", "Hf", "Hf", "Pd", "Pd", "Pd", "Pd", "Hf", "Hf", "Hf", "Hf", "Hf", "Hf", "Hf", "Hf"], "cartesian_positions_angstrom": [[0.783, 2.158, -14.291], [3.858, 2.159, -14.291], [5.447, 7.479, -14.289], [2.372, 7.479, -14.289], [6.069, 3.607, -12.194], [2.993, 3.607, -12.194], [0.082, 8.932, -12.175], [3.158, 8.932, -12.175], [1.506, 6.195, -12.068], [4.582, 6.195, -12.068], [4.646, 0.862, -12.066], [1.571, 0.862, -12.066], [4.608, 2.666, -10.415], [1.532, 2.666, -10.415], [1.545, 7.992, -10.407], [4.621, 7.992, -10.407], [3.057, 5.322, -10.39], [6.133, 5.322, -10.39], [3.096, 10.65, -10.385], [0.02, 10.65, -10.385], [0.003, 1.789, -9.765], [3.079, 1.789, -9.765], [4.597, 4.428, -9.762], [1.522, 4.428, -9.762], [3.074, 7.114, -9.762], [-0.002, 7.114, -9.762], [4.632, 9.756, -9.757], [1.556, 9.756, -9.757], [-0.001, 1.772, -7.878], [3.075, 1.773, -7.878], [4.61, 4.433, -7.874], [3.079, 7.099, -7.876], [0.003, 7.099, -7.876], [1.533, 4.433, -7.874], [4.62, 9.76, -7.871], [1.544, 9.76, -7.871], [1.539, 6.208, -7.244], [4.614, 0.882, -7.245], [1.538, 0.882, -7.244], [4.615, 6.208, -7.244], [3.072, 3.547, -7.24], [6.148, 3.546, -7.241], [3.081, 8.874, -7.238], [0.005, 8.873, -7.238], [3.077, 8.875, -5.348], [0.002, 8.875, -5.348], [4.613, 0.884, -5.352], [3.074, 3.548, -5.35], [1.537, 0.884, -5.352], [-0.001, 3.548, -5.35], [4.614, 6.211, -5.352], [1.539, 6.211, -5.352], [4.615, 9.764, -4.722], [1.539, 9.764, -4.722], [-0.001, 1.774, -4.722], [4.613, 4.437, -4.722], [3.075, 1.774, -4.722], [1.537, 4.437, -4.722], [0.001, 7.1, -4.722], [3.077, 7.1, -4.722], [4.614, 9.767, -2.836], [1.538, 9.767, -2.836], [0.0, 1.776, -2.836], [4.614, 4.44, -2.836], [3.076, 1.776, -2.836], [1.538, 4.44, -2.836], [0.0, 7.103, -2.836], [3.076, 7.103, -2.836], [0.0, 0.0, -2.205], [3.076, 0.0, -2.205], [1.538, 2.664, -2.205], [0.0, 5.327, -2.205], [4.614, 2.664, -2.205], [3.076, 5.327, -2.205], [1.538, 7.991, -2.205], [4.614, 7.991, -2.205], [0.0, 0.0, -0.312], [3.076, 0.0, -0.312], [1.538, 2.664, -0.312], [0.0, 5.327, -0.312], [4.614, 2.664, -0.312], [3.076, 5.327, -0.312], [1.538, 7.991, -0.312], [4.614, 7.991, -0.312], [4.614, 9.767, 0.312], [1.538, 9.767, 0.312], [0.0, 1.776, 0.312], [4.614, 4.44, 0.312], [3.076, 1.776, 0.312], [1.538, 4.44, 0.312], [0.0, 7.103, 0.312], [3.076, 7.103, 0.312], [4.614, 9.767, 2.199], [1.538, 9.767, 2.199], [0.0, 1.776, 2.199], [4.614, 4.44, 2.199], [3.076, 1.776, 2.199], [1.538, 4.44, 2.199], [0.0, 7.103, 2.199], [3.076, 7.103, 2.199], [3.076, 8.879, 2.83], [0.0, 8.879, 2.83], [4.614, 0.888, 2.83], [3.076, 3.552, 2.83], [1.538, 0.888, 2.83], [0.0, 3.552, 2.83], [4.614, 6.215, 2.83], [1.538, 6.215, 2.83], [3.078, 8.879, 4.722], [0.002, 8.879, 4.722], [4.612, 0.889, 4.727], [3.073, 3.552, 4.723], [1.536, 0.889, 4.727], [-0.003, 3.552, 4.722], [4.615, 6.216, 4.727], [1.539, 6.216, 4.727], [4.616, 9.767, 5.347], [1.54, 9.767, 5.347], [-0.003, 1.78, 5.351], [4.61, 4.44, 5.347], [3.073, 1.78, 5.351], [1.534, 4.44, 5.347], [0.002, 7.107, 5.352], [3.078, 7.108, 5.351], [1.546, 9.768, 7.235], [4.606, 4.441, 7.236], [4.621, 9.768, 7.236], [1.53, 4.441, 7.237], [3.081, 7.112, 7.244], [-0.005, 1.784, 7.243], [3.071, 1.784, 7.243], [0.005, 7.112, 7.244], [0.009, 10.661, 7.856], [6.142, 5.334, 7.856], [3.085, 10.661, 7.856], [3.066, 5.334, 7.856], [1.53, 2.67, 7.883], [1.546, 7.999, 7.883], [4.621, 7.998, 7.883], [4.606, 2.67, 7.883], [0.022, 10.664, 9.736], [3.098, 10.664, 9.736], [6.129, 5.337, 9.737], [3.053, 5.336, 9.737], [1.518, 2.672, 9.785], [4.593, 2.672, 9.785], [1.558, 8.001, 9.786], [4.634, 8.001, 9.786], [6.132, 1.759, 10.399], [3.056, 1.759, 10.399], [3.096, 7.088, 10.398], [0.02, 7.088, 10.399], [1.508, 4.47, 10.396], [4.583, 4.47, 10.396], [1.568, 9.8, 10.399], [4.644, 9.8, 10.399], [1.588, 8.051, 12.44], [1.488, 2.724, 12.439], [4.664, 8.051, 12.44], [4.564, 2.724, 12.439], [6.024, 5.273, 12.657], [2.949, 5.273, 12.656], [3.205, 10.6, 12.671], [0.129, 10.6, 12.671], [0.708, 6.796, 14.684], [3.784, 6.796, 14.684], [2.352, 1.474, 14.689], [5.428, 1.474, 14.689], [2.26, 9.048, 15.403], [3.879, 3.727, 15.398], [5.335, 9.048, 15.403], [0.803, 3.727, 15.398], [2.306, 5.917, 16.762], [3.832, 0.585, 16.759], [5.382, 5.917, 16.762], [0.756, 0.585, 16.759], [2.316, 2.554, 17.814], [3.82, 7.874, 17.836], [5.392, 2.554, 17.814], [0.745, 7.874, 17.836], [2.304, 9.863, 18.827], [3.833, 4.535, 18.828], [5.38, 9.863, 18.827], [0.757, 4.535, 18.828], [2.281, 6.72, 20.228], [3.857, 1.393, 20.218], [5.357, 6.72, 20.228], [0.781, 1.393, 20.218]]}}], "notes_on_the_results": {"notes": ["the chemical potentials given are in the middle of the range that the two crystals allow; the search could add or remove atoms at those, as if from a reservoir, and the interface energy includes what that gained; had the two crystals been their only source, with pure elements left over, the same cells would give about 1.6 J/m², or less if those elements reacted in turn"]}, "run_times": ["structure search with the learned potential PET-MAD (188 atoms): 1,064 s on 16 vCPUs (AMD EPYC).", "r²SCAN relaxation in our DFT code (188 atoms): 355 s on 16 vCPUs (Intel Xeon).", "r²SCAN single point in our DFT code (188 atoms): 1,017 s on 16 vCPUs (AMD EPYC)."]}